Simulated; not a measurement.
{"formula": "Ti2Pd5Au", "space_group": "Pbam", "property": "relaxed structure and formation energy", "method": {"name": "r²SCAN", "program": "dft", "known_error": "On alloys and other crystals with few anions or none in our tests, it missed measured formation enthalpies by 0.05 eV per atom and volumes by 1.5% on average. Its competing phases and elements may have used any of our builds. Put on one zero, their energies agreed within 0.13 meV per atom in nine of ten, but about one magnetic run in fifty ended in another state."}, "notes": ["A learned potential took the relaxation's first steps, and DFT finished it. No distortion of lower symmetry was looked for, except any that an order of spins or orbitals brings, so the crystal may be unstable against one.", "The values with spin–orbit coupling rest on a further run, with no atom moved and the spins started along c. All the others leave it out.", "The hull is built from a list of measured and predicted phases of these elements, in the same method. Most of those were relaxed by a learned potential and then loosely by DFT, which in a few left the potential's cell as it was.", "In our tests the cohesive energies of 22 transition metals missed by 0.4 eV per atom on average, and a compound carries its elements' errors in proportion.", "The states at the Fermi level are averaged over about 0.1 eV.", "A label such as Pd1 counts that element's sites, in the structure's order.", "The formation energy is relative to ω-Ti (lower in r²SCAN than its usual form), fcc Pd (ferromagnetic in r²SCAN, unlike the real metal; the moments lower that metal by about 10 meV per Pd atom) and fcc Au.", "Our list of phases has no other structure of this formula, so none was compared.", "r²SCAN can give a metal moments that are too large, or that the real one lacks, and can choose the wrong order."], "values": {"formation_energy_eV_per_atom": -0.563, "energy_above_hull_meV_per_atom": 53, "cohesive_energy_eV_per_atom": 4.72, "band_gap_eV": 0.0, "states_at_fermi_level_per_eV_per_atom": 0.79, "unenhanced_sommerfeld_coefficient_mJ_per_K2_per_mol_of_atoms": 1.87, "density_g_per_cm3": 11.3, "volume_Å3_per_atom": 15.15, "magnetic_order": "antiferromagnetic", "kind_of_order_is_decided_in_this_method": true, "net_moment_μB_per_formula_unit": 0.0, "formation_energy_with_spin_orbit_eV_per_atom": -0.57, "band_gap_with_spin_orbit_eV": 0.0, "states_at_fermi_level_with_spin_orbit_per_eV_per_atom": 0.8, "dimensions_of_bonding": 3, "is_polar": false, "nearest_neighbours_Å": {"Ti–Pd": 2.71, "Pd–Pd": 2.76, "Pd–Au": 2.77}, "neighbours": {"Ti": "10 Pd at 2.71 to 2.84 Å and 2 Au at 2.85 Å [cuboctahedron]", "Pd1": "6 Pd (2 at 2.77 and 4 at 2.79 Å), 2 Au at 2.77 Å and 4 Ti at 2.77 Å [cuboctahedron]", "Pd2": "4 Ti (2 at 2.71, 1 at 2.83 and 1 at 2.84 Å), 6 Pd (2 at 2.76 and 4 at 2.79 Å) and 2 Au at 2.77 Å [cuboctahedron]", "Pd3": "4 Ti (2 at 2.73 and 2 at 2.77 Å), 7 Pd (2 at 2.76, 3 at 2.77 and 2 at 2.79 Å) and 1 Au at 2.78 Å [cuboctahedron]", "Au": "8 Pd (6 at 2.77 and 2 at 2.78 Å) and 4 Ti at 2.85 Å [cuboctahedron]"}, "shortest_distances_of_other_pairs_Å": {"Ti–Ti": 3.84, "Au–Au": 3.95}, "lowest_mixture_of_other_formulas": [{"formula": "TiPd3", "space_group": "P6_3/mmc", "share_of_atoms": 0.625, "formation_energy_eV_per_atom": -0.658, "structure_is_from": "the Materials Project"}, {"formula": "Ti2Pd4Au3", "space_group": "C2/m", "share_of_atoms": 0.281, "formation_energy_eV_per_atom": -0.52, "structure_is_from": "Alexandria"}, {"formula": "TiPdAu", "space_group": "I4mm", "share_of_atoms": 0.094, "formation_energy_eV_per_atom": -0.63, "structure_is_from": "Alexandria"}], "energy_above_that_mixture_meV_per_atom": 53}, "structure": {"cell": {"a": 5.542, "b": 11.085, "c": 3.947}, "sites": [["Ti", "4g", 0.2355, 0.1303, 0], ["Pd", "2b", 0, 0, 0.5], ["Pd", "4g", 0.2466, 0.3744, 0], ["Pd", "4h", 0.0082, 0.7505, 0.5], ["Au", "2d", 0, 0.5, 0.5]], "relaxed_in": "r²SCAN", "before_relaxation": {"source": "a calculated one from the Alexandria database", "space_group": "Pbam", "cell": {"a": 5.59, "b": 11.176, "c": 3.98}, "sites": [["Ti", "4g", 0.2352, 0.1308, 0], ["Pd", "2b", 0, 0, 0.5], ["Pd", "4g", 0.2469, 0.3744, 0], ["Pd", "4h", 0.0074, 0.7507, 0.5], ["Au", "2d", 0, 0.5, 0.5]]}}, "run_times": {"relaxation_and_ground_state": ["The learned potential PET-MAD, first guess at the structure, which DFT may not use (16 atoms): 13 s on 4 vCPUs (Intel Xeon).", "r²SCAN single point, 2 runs (16 atoms): 19 s (180 k-points, light settings) and 28 s (32 k-points, spin-polarised) on 4 vCPUs (Intel Xeon).", "r²SCAN single point, 18 runs (spin-polarised): from 14 s (16 atoms, 192 k-points, light settings) to 2.0 min (32 atoms, 200 k-points) on 16 vCPUs (Intel Xeon), summing to 14 min.", "r²SCAN relaxation (16 atoms, 180 k-points, spin-polarised, 5 steps): 49 s on 16 vCPUs (Intel Xeon).", "r²SCAN single point with band energies (32 atoms, 200 k-points, bands at 114 k-points, spin-polarised): 4.0 min on 16 vCPUs (Intel Xeon).", "r²SCAN single point with density of states (32 atoms, 54 k-points, 432-point k-mesh for the density of states, spin-polarised): 1.8 min on 16 vCPUs (Intel Xeon).", "r²SCAN+SOC single point with density of states (32 atoms, 54 k-points, 432-point k-mesh for the density of states): 7.7 min on 16 vCPUs (Intel Xeon).", "Together these used 7.7 vCPU-hours."]}}